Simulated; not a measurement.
{"series": "cyclo[CCHCH(O)CHCHCH]*, on the clean faces of conductors", "what_changes": "the face", "about": "These values are gathered from the members' own records, and the series may have further members that aren't given here. A pair of members is compared in the methods that have both. The methods disagree on it if two put it in opposite orders, each by more than any stated margin, and it's otherwise too close to tell if one is within that margin. Signs are counted likewise. A percentage is null where the mean size is within the margin. Agreement between methods doesn't show that they're right.", "quantities": [{"quantity": "the energy of H2O(g) + 6 CH4(g) → cyclo[CCHCH(O)CHCHCH]* + 10.5 H2(g), in eV", "methods_and_checks": ["Plane-wave PAW DFT. rev-vdW-DF2 made the structures and vibrations, from starts that learned potentials proposed, and r²SCAN+rVV10, optB88-vdW and RPBE are single points on those structures. optB88-vdW is close kin to rev-vdW-DF2, so their agreement shows little, and RPBE has no dispersion, so it binds large fragments too weakly. A star marks what is adsorbed. Each fragment is alone in its cell on a clean face, where a film that grows is crowded and rough. Energies are electronic, with no zero-point energy unless they say so. Against 9 binding energies of H, O and small molecules on Ru, Rh and Ir, derived from measurements, the mean absolute error was 0.33 eV (29% of the mean size) in rev-vdW-DF2, 0.49 (43%) in r²SCAN+rVV10, 0.33 (29%) in optB88-vdW and 0.29 (25%) in RPBE. In rev-vdW-DF2, all of them were too strong. RPBE's error is mostly that of NH₃ and two alkanes, which it binds too weakly or not at all. In rev-vdW-DF2, 7 differences between them of over 0.2 eV (0.61 on average) were 25% off, and 100% had the right sign. So rev-vdW-DF2 missed our pass mark (0.2 eV and 25%, with differences under 50% off and 85% right in sign). Trends between faces are barely tested. No measured case had a halogen, a precursor or a large ligand, or was on Mo or a compound."], "members": [{"member": "Ir(111)", "rev-vdW-DF2": 6.07, "r²SCAN+rVV10": 6.62, "optB88-vdW": 6.18, "RPBE": 8.76}, {"member": "Ir(211)", "rev-vdW-DF2": 5.6, "r²SCAN+rVV10": 6.21, "optB88-vdW": 5.68, "RPBE": 8.1}, {"member": "Mo(110)", "note": "In DFT 1 of its 5 starts didn't stay whole, and the lowest of those became cyclo[CCHCHCHCHCH]* + O*, so this minimum may be a high and short-lived one, whose energy is no guide to how strongly the face binds it.", "rev-vdW-DF2": 4.26, "r²SCAN+rVV10": 4.93, "optB88-vdW": 4.35, "RPBE": 6.89}, {"member": "Mo(321)", "rev-vdW-DF2": 4.35, "r²SCAN+rVV10": 4.94, "optB88-vdW": 4.46, "RPBE": 6.98}, {"member": "Rh(211)", "rev-vdW-DF2": 5.93, "r²SCAN+rVV10": 6.47, "optB88-vdW": 6.04, "RPBE": 8.71}, {"member": "W(110)", "rev-vdW-DF2": 4.01, "r²SCAN+rVV10": 4.53, "optB88-vdW": 4.16, "RPBE": 6.64}], "agreement": {"margin": 0.05, "all methods but RPBE": {"on_each_member's_sign": {"agree": 6, "disagree": 0}, "on_each_pair's_order": {"agree": 14, "disagree": 0, "too_close_to_tell": 1}}, "all methods": {"on_each_member's_sign": {"agree": 6, "disagree": 0}, "on_each_pair's_order": {"agree": 13, "disagree": 0, "too_close_to_tell": 2}}, "r²SCAN+rVV10 against rev-vdW-DF2": {"on_each_member's_sign": {"agree": 6, "disagree": 0}, "on_each_pair's_order": {"agree": 14, "disagree": 0, "too_close_to_tell": 1}, "mean_difference": 0.58, "mean_absolute_difference_as_percent_of_the_mean_size": 11.5, "mean_absolute_difference_in_changes_between_members_as_percent_of_their_mean_size": 6.0}, "optB88-vdW against rev-vdW-DF2": {"on_each_member's_sign": {"agree": 6, "disagree": 0}, "on_each_pair's_order": {"agree": 15, "disagree": 0}, "mean_difference": 0.108, "mean_absolute_difference_as_percent_of_the_mean_size": 2.2, "mean_absolute_difference_in_changes_between_members_as_percent_of_their_mean_size": 2.5}, "RPBE against rev-vdW-DF2": {"on_each_member's_sign": {"agree": 6, "disagree": 0}, "on_each_pair's_order": {"agree": 14, "disagree": 0, "too_close_to_tell": 1}, "mean_difference": 2.64, "mean_absolute_difference_as_percent_of_the_mean_size": 52.5, "mean_absolute_difference_in_changes_between_members_as_percent_of_their_mean_size": 9.5}}}]}